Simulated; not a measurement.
{"title": "Dissociative adsorption, on bare amorphous InGaZnO₄: GaMe₃ dissociates at its bond to Me", "sort": "dissociative adsorption", "process": "Steps of this sort occur in chemical vapour and atomic layer deposition. These molecules and this surface are one of many combinations that were calculated for comparison, and need not be a working process.", "equation": "GaMe₃ → GaMe₂* + Me*", "notation": "A star marks what is bound to the surface. Me is methyl.", "surface": "bare amorphous InGaZnO₄", "molecules": ["GaMe₃, trimethylgallium (TMGa)"], "series": [{"series": "on several surfaces: GaMe₃ dissociates at its bond to Me", "what_changes": "the surface", "here": "bare amorphous InGaZnO₄"}, {"series": "on bare amorphous InGaZnO₄: MMe₃ dissociates at its bond to Me", "what_changes": "the central atom M", "here": "Ga"}], "method": {"slab": "The slab was cut from a glass that the learned potential PET-MAD-S 1.6 quenched from the melt, and that r²SCAN+rVV10 relaxed to zero stress. Its lower part is held, and carries three split water molecules. That potential placed the water, and annealed the slab, and r²SCAN+rVV10 then chose among several forms. This is one patch of 1.2 nm² of one glass, whose sites differ from each other and from other patches'. For this record DFT relaxed all but the 49 held atoms of the slab's 93 (Ga₁₂In₁₂Zn₁₂H₆O₅₁), in a periodic cell of 10.83 by 10.76 Å at 88° (1.16 nm²) that is 27.5 Å high. Any DFT that went into making the slab beforehand, as for its lattice constants, was done in our DFT code, another plane-wave PAW code.", "dft": "Plane-wave PAW DFT in VASP 6.6.1, with a cutoff of 500 eV, the Γ point alone, Gaussian smearing of 0.01 eV and a dipole correction. Each gas is one molecule in a box, at the same cutoff. The PAW datasets are VASP's C_GW_new, Ga_d, H_GW, In_d, O_GW_new and Zn_GW, whose projectors are applied in real space on slabs. Structures were converged on r²SCAN+rVV10's own forces, to 0.03 eV/Å unless a doubt says otherwise, by our optimiser, in which a learned potential only chooses the next point. Each energy is then a single point from a fresh start, with its total moment held at a whole number. Where a closed shell on a slab had orbitals that polarise easily, or a narrow gap, a start with opposed moments was tried too, and a triplet if that won, if the gap was narrow or, in r²SCAN+rVV10, if one atom had filled and empty levels close together. A molecule with a small gap was tried at other total moments. Other methods began from r²SCAN+rVV10's moments, and on a slab kept an open shell's total. The lowest state is given, and that search can miss a lower one. The values in HSE06-D3(BJ), rev-vdW-DF2 and RPBE are such single points on r²SCAN+rVV10's structures, and not those methods' own minima or saddles. RPBE has no dispersion term, so can put a state that dispersion binds, as it does a large adsorbed molecule, far too high. Short launches in RPBE start each run, seed its spins, and print the charges of r²SCAN+rVV10's orbitals, which they then hold still. Their energies and forces, of which VASP can warn, aren't used.", "search": "Paths were searched with the potential PET-MAD (PET-MAD-S 1.6, learned from r²SCAN without spin), with D3(BJ) added. From 16 choices of reacting atoms it relaxed 224 poses with the bonds half made, tried to climb from 32 of them to saddles, and drove the bonds from 20 other starts, and found 22 paths, repeats included. The choices were of these sorts: with the molecule's Ga brought to an O atom bonded to two Ga, and its C to a Zn atom bonded to three O; with the molecule's Ga brought to an O atom bonded to one Ga and one In, and its C to an In atom bonded to four O, across the bond between those; with the molecule's Ga brought to an O atom bonded to one Ga and one In, and its C to a Ga atom bonded to four O; with the molecule's Ga brought to an O atom bonded to two Ga, and its C to a Ga atom bonded to four O, across the bond between those; with the molecule's Ga brought to an O atom bonded to two Ga and one Zn, and its C to a Zn atom bonded to three O, across the bond between those; with the molecule's Ga brought to an O atom bonded to three Zn, and its C to a Zn atom bonded to three O, across the bond between those; with the molecule's Ga brought to an O atom bonded to one Ga and one In, and its C to a Ga atom bonded to four O, across the bond between those; with the molecule's Ga brought to an O atom bonded to one Ga, one In and one Zn, and its C to a Zn atom bonded to three O, across the bond between those. A second learned potential made 172 further searches for saddles and relaxed 200 poses of the adsorbed gas. One of the lowest paths was then tried in DFT. A lower path, or another reaction altogether, may exist. Any barrier between the gas and the path's start wasn't searched for in DFT.", "zero_point_terms": "They are harmonic, from the vibrations of 19 atoms at and around the reacting bonds, with all the others held. Each is for r²SCAN+rVV10's own states, and needn't suit a method whose value is between others. DFT's are from central differences of 0.03 Å, which soften the turning of an X–H, so that a free H₂'s or HF's reads up to about 200i cm⁻¹. "}, "known_errors": ["This sort of step missed our check against measurements. Against 2 measured activation energies of water's and methanol's sticking on Si(001), with zero-point terms added, r²SCAN+rVV10 was off by 0.45 eV on average (123% of their mean size), and too low in each. On the same structures the error was 0.27 eV (74%) in HSE06-D3(BJ), 0.33 eV (92%) in rev-vdW-DF2, 0.15 eV (40%) in RPBE. An apparent activation energy of sticking is only a rough measure of the saddle's energy from the gas. No precursor was checked. These checks, and any counts of repeated searches, are from calculations in our DFT code, another code. On our DFT code's structures for 81 cases, VASP's barriers and energies differed from that code's by a mean 0.016 eV in r²SCAN+rVV10 (1.4% of their mean size), by 0.009 eV or less in HSE06-D3(BJ) and RPBE (under 1%), and by 0.031 eV in rev-vdW-DF2 (3%). In the 38 quickest of 64 cases that were repeated whole, r²SCAN+rVV10's values differed by a median 0.013 eV (1%). But three of those searches ended with another path or site, and had values up to fourfold, or 1.5 eV, apart.", "In 97 random steps of this kind, searched with one potential, a second search with twice the tries found a path more than 0.1 eV lower, or one with no barrier, in 16, where barriers averaged 0.9 eV. Three slower ones hadn't ended, and neither search can find a mechanism that wasn't among its routes.", "In our DFT code, a finer k-mesh moved barriers and reaction energies by under 0.01 eV on average (under 1%), and by 0.17 eV at most.", "Energies are electronic ones, extrapolated to no smearing, with no zero-point, thermal or entropy terms and no spin–orbit coupling. They hold for this slab and coverage, and the slab's size wasn't varied for this case."], "reacting_bonds": {"site_and_mechanism": "with the molecule's Ga brought to an O atom bonded to one Ga, one In and one Zn, and its C to a Zn atom bonded to three O, across the bond between those", "bonds_to_form": ["Ga94–O74", "C99–Zn62"], "bonds_to_break": ["Ga94–C99"], "bonds_free_to_break_or_stay": ["O74–Zn62"]}, "outcome": "No barrier was found along this path. DFT followed it downhill to the reacted state. It starts 0.44 eV below the reactants apart, with the gas's nearest atom 2.9 Å from one of the surface's. The gas can also stay whole, as the adsorbed complex, and the barrier from that is unknown.", "values": [{"quantity": "barrier from the path's start to its end", "definition": "No saddle was found, in r²SCAN+rVV10. The other methods didn't test that.", "eV": {"r²SCAN+rVV10": 0.0}}, {"quantity": "adsorption energy", "definition": "The energy of the adsorbed complex less that of the reactants apart. It's negative where the gas binds, before it reacts. Only places near the reacting sites were searched.", "eV": {"r²SCAN+rVV10": -1.74, "HSE06-D3(BJ)": -1.67, "rev-vdW-DF2": -1.36, "RPBE": -0.36}, "agreement": "The slab's 3 methods with dispersion agree on the sign, and span 0.38 eV, or 22% of r²SCAN+rVV10's value. RPBE, without dispersion, has the same sign as r²SCAN+rVV10.", "zero_point_term_to_add_eV": {"r²SCAN+rVV10": 0.05}}, {"quantity": "reaction energy", "definition": "The energy of the path's end less that of the reactants apart. It's negative where the step releases energy. The product is the minimum in which this path ends, and may not be the lowest.", "eV": {"r²SCAN+rVV10": -2.42, "HSE06-D3(BJ)": -2.27, "rev-vdW-DF2": -2.0, "RPBE": -0.65}, "agreement": "The slab's 3 methods with dispersion agree on the sign, and span 0.42 eV, or 17% of r²SCAN+rVV10's value. RPBE, without dispersion, has the same sign as r²SCAN+rVV10.", "zero_point_term_to_add_eV": {"r²SCAN+rVV10": 0.06}}, {"quantity": "reaction energy to the lowest product found", "definition": "The same equation's energy, to the lowest product of a separate search over sites and conformers, which a learned potential proposed and DFT relaxed. No path to that product was calculated. This case's series take this value. Its route or site, before it relaxed: with the molecule's Ga brought to an O atom bonded to two Ga, and its C to a Ga atom bonded to four O, across the bond between those. In it O66 is bonded to Ga83, Ga94 and Zn60; Ga81 is bonded to O67, O79, C95 and O69; Ga94 is bonded to O66, C99, C103 and O61; C95 is bonded to H98, H96, H97 and Ga81.", "eV": {"r²SCAN+rVV10": -2.91, "HSE06-D3(BJ)": -2.92, "rev-vdW-DF2": -2.51, "RPBE": -1.4}, "agreement": "The slab's 3 methods with dispersion agree on the sign, and span 0.41 eV, or 14% of r²SCAN+rVV10's value. RPBE, without dispersion, has the same sign as r²SCAN+rVV10."}], "notes": ["HSE06-D3(BJ)'s exact exchange is on VASP's coarser grid (PRECFOCK = Fast). "], "states": {"about": "All of these are r²SCAN+rVV10's, unless a key names another method. An atom's number is its place in the cell, and a bonded neighbour is any atom within about 1.3 times the sum of the covalent radii, which at a saddle can be a mere contact. Energies count from the surface before the step, with any arriving gas far away. A slab's gap and edges are those of the whole thin slab at its k-points, surface states and underside included, so they aren't the material's own. Where a molecule has no bound empty level, its LUMO is a state of its box. The dipole is the whole cell's, and is positive where its positive end is on top. Bader's charges are from VASP's smooth valence density, in basins that critic2 found, and in tests lay up to 0.23 e from those of our DFT code (about 6% of Si's, and 10% of H's). ", "in_order": [{"state": "the surface before the step", "is": "a minimum", "lengths_Å": {"O74–Zn62": 1.87}, "bonded_neighbours_Å": {"Zn62": "O74 1.87, O71 1.90, O80 1.94", "O74": "Ga70 1.86, Zn62 1.87, In64 2.17"}, "bader_charges_e": {"Zn62": 1.25, "O74": -1.25}, "gap_eV": {"r²SCAN+rVV10": 1.92, "HSE06-D3(BJ)": 2.99}, "band_edges_from_the_vacuum_eV": {"r²SCAN+rVV10": {"highest_filled": -7.24, "lowest_empty": -5.32}, "HSE06-D3(BJ)": {"highest_filled": -8.02, "lowest_empty": -5.03}}, "dipole_e_Å": -1.21}, {"state": "the arriving gas", "is": "a molecule of GaC₃H₉", "lengths_Å": {"Ga94–C99": 1.96}, "bonded_neighbours_Å": {"Ga94": "C95 1.96, C103 1.96, C99 1.96", "C99": "H101 1.09, H102 1.09, H100 1.10, Ga94 1.96"}, "bader_charges_e": {"Ga94": 1.25, "C99": -0.36}, "homo_lumo_gap_eV": {"r²SCAN+rVV10": 5.4, "HSE06-D3(BJ)": 6.14}}, {"state": "the adsorbed complex", "is": "a minimum off the path, the lowest that was found with the gas whole, which may lie at another site", "energy_eV": -1.74, "lengths_Å": {"Ga94–C99": 2.09, "Ga94–O82": 2.0, "C99–Zn62": 2.3}, "bonded_neighbours_Å": {"Zn62": "O74 1.93, O71 1.95, O80 2.04, C99 2.30", "O82": "Ga84 1.82, Ga94 2.00, In63 2.06", "Ga94": "C95 1.96, C103 2.00, C99 2.09, O82 2.00", "C99": "H100 1.09, H102 1.09, H101 1.10, Ga94 2.09, Zn62 2.30"}, "bader_charges_e": {"Zn62": 1.24, "O82": -1.26, "Ga94": 1.4, "C99": -0.53, "sum over the atoms from the gas": 0.13}, "gap_eV": {"r²SCAN+rVV10": 1.63, "HSE06-D3(BJ)": 2.39}, "dipole_e_Å": -0.95, "other_bonds_since_the_reactants": "O82–Ga94 formed"}, {"state": "the path's start", "is": "no minimum, but the point from which DFT's free relaxation began, as the potential's search placed it", "energy_eV": -0.44, "lengths_Å": {"Ga94–O74": 4.07, "C99–Zn62": 3.7, "Ga94–C99": 1.98, "O74–Zn62": 1.87}}, {"state": "the path's end", "is": "a minimum", "energy_eV": -2.42, "lengths_Å": {"Ga94–O74": 2.06, "C99–Zn62": 1.98, "Ga94–C99": 3.28, "O74–Zn62": 2.09}, "bonded_neighbours_Å": {"Zn62": "C99 1.98, O71 1.99, O74 2.09, O80 2.16", "O74": "Ga70 1.89, Ga94 2.06, Zn62 2.09, In64 2.33", "Ga94": "O82 1.95, O74 2.06, C95 1.96, C103 1.98", "C99": "H102 1.09, H100 1.09, H101 1.10, Zn62 1.98"}, "bader_charges_e": {"Zn62": 1.06, "O74": -1.29, "Ga94": 1.47, "C99": -0.29, "sum over the atoms from the gas": 0.3}, "gap_eV": {"r²SCAN+rVV10": 1.52, "HSE06-D3(BJ)": 2.34}, "dipole_e_Å": -0.94, "other_bonds_since_the_reactants": "O82–Ga94 formed"}]}, "structures": {"about": "Positions in Å of the reacting groups and the atoms that hold them, with the vacuum along +z. The slab is periodic in its plane, so two bonded atoms may be printed a cell apart. The minima and saddles are r²SCAN+rVV10's.", "the path's start": "Zn62 9.01 0.11 15.50; In64 10.66 2.04 13.66; Ga70 8.27 3.39 15.06; O71 7.14 -0.11 15.25; O74 9.39 1.95 15.43; O80 10.36 -1.16 14.90; O82 11.30 3.84 17.39; Ga94 8.44 1.14 19.31; C95 6.57 1.03 18.71; H96 6.35 1.71 17.89; H97 5.92 1.32 19.54; H98 6.31 0.01 18.40; C99 9.62 -0.43 19.12; H100 9.78 -0.80 20.14; H101 10.61 -0.19 18.72; H102 9.17 -1.26 18.55; C103 9.12 2.71 20.27; H104 9.36 3.50 19.55; H105 8.36 3.11 20.96; H106 10.03 2.49 20.83", "the path's end": "Zn62 9.01 0.00 16.08; In64 10.63 1.94 13.66; Ga70 8.28 3.37 15.12; O71 7.22 -0.08 15.19; O74 9.46 2.00 15.68; O80 10.41 -1.08 14.84; O82 11.23 3.86 17.19; Ga94 10.12 2.31 17.60; C95 8.49 2.88 18.52; H96 7.75 3.32 17.86; H97 8.75 3.63 19.27; H98 8.02 2.04 19.02; C99 9.21 -0.83 17.86; H100 9.11 -0.10 18.67; H101 10.19 -1.31 18.01; H102 8.44 -1.58 18.01; C103 11.62 1.16 18.18; H104 12.54 1.74 18.35; H105 11.38 0.72 19.15; H106 11.86 0.34 17.51"}, "run_times": ["search for the step's paths with the learned potential PET-MAD and D3(BJ) (106 atoms): 3,111 s on 16 vCPUs (Intel Xeon).", "first guesses at the step's saddles with the learned potential PET-MAD and D3(BJ) (106 atoms): 405 s on 16 vCPUs (AMD EPYC).", "searches for saddles and their ends with a learned potential, and not DFT, 3 runs (106 atoms): 25 to 225 s each on one shared H100.", "turning groups about their bonds, with no energies: 2 s on 4 vCPUs (Intel Xeon).", "relaxations with a learned potential, and not DFT, 2 runs (106 atoms): 38 to 43 s each on one shared H100.", "checks of the proposed structures with the learned potential PET-MAD and D3(BJ), 2 runs (106 atoms): 28 to 297 s each on 8 vCPUs (AMD EPYC).", "r²SCAN+rVV10 relaxation in VASP, with the learned potential PET-MAD choosing the steps, 7 runs (93 to 106 atoms): 708 to 3,330 s each on 32 vCPUs (AMD EPYC).", "r²SCAN+rVV10 single point in VASP, after a rough start in RPBE, 9 runs (93 to 106 atoms): 626 to 994 s each on 32 vCPUs (AMD EPYC, Intel Xeon).", "r²SCAN+rVV10 relaxation of a molecule in VASP, with the learned potential PET-MAD choosing the steps (13 atoms): 440 s on 8 vCPUs (AMD EPYC).", "r²SCAN+rVV10 single point of a molecule in VASP, after a rough start in RPBE (13 atoms): 241 s on 8 vCPUs (AMD EPYC).", "r²SCAN+rVV10 search for saddles and their ends in VASP, with the learned potential PET-MAD choosing the steps (106 atoms): 5,819 s on 32 vCPUs (AMD EPYC).", "search for the lowest product with the learned potential PET-MAD and D3(BJ) (106 atoms): 436 s on 16 vCPUs (AMD EPYC).", "rev-vdW-DF2 single point in VASP, after a rough start in RPBE, 4 runs (93 to 106 atoms): 731 to 1,665 s each on 16 vCPUs (AMD EPYC).", "RPBE single point in VASP, after a rough start in RPBE, 4 runs (93 to 106 atoms): 385 to 1,570 s each on 16 vCPUs (AMD EPYC, Intel Xeon).", "HSE06-D3(BJ) single point in VASP, after a rough start in RPBE, 4 runs (93 to 106 atoms): 1,166 to 1,569 s each on 32 vCPUs (AMD EPYC, Intel Xeon).", "rev-vdW-DF2 single point of a molecule in VASP, after a rough start in RPBE (13 atoms): 92 s on 8 vCPUs (AMD EPYC).", "RPBE single point of a molecule in VASP, after a rough start in RPBE (13 atoms): 66 s on 8 vCPUs (Intel Xeon).", "HSE06-D3(BJ) single point of a molecule in VASP, after a rough start in RPBE (13 atoms): 95 s on 8 vCPUs (Intel Xeon).", "r²SCAN+rVV10 force constants by finite differences in VASP, 3 runs (93 to 106 atoms): 5,588 to 17,219 s each on 32 vCPUs (AMD EPYC).", "r²SCAN+rVV10 force constants by finite differences in VASP (13 atoms): 6,270 s on 8 vCPUs (Intel Xeon)."]}